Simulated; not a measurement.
{"series": "On fluorinated β-Ga₂O₃(010), with 11.6 F per nm², one Ga atom takes one NH₂ after another", "what_changes": "their number", "about": "These values are gathered from the members' own records, and the series may have further members that aren't given here. A pair of members is compared in the methods that have both. The methods disagree on it if two put it in opposite orders, each by more than any stated margin, and it's otherwise too close to tell if one is within that margin. Signs are counted likewise. A percentage is null where the mean size is within the margin. Agreement between methods doesn't show that they're right.", "quantities": [{"quantity": "the energy to take up the last ligand from its acid, in eV", "methods_and_checks": ["A model of a step in thermal atomic layer etching. Materials and reagents are varied systematically, so this pair needn't be a known or workable etch. Each value is the energy of its equation's right side less the left, so a large positive one is a very unfavourable step. What isn't in square brackets is a gas. Each gas is the one written molecule, though some would condense or form dimers, as those of Al and Ga do strongly. Plane-wave PAW DFT, with no zero-point terms. Learned potentials proposed the structures, r²SCAN+rVV10 converged them, and any other method is a single point on those. RPBE has no dispersion term, so can put a state that dispersion binds, as it does a large adsorbed molecule, far too high. This sort missed our check against the temperatures at which chlorosilanes and TiCl₄ begin to etch fluoride powders, which tests only an order. Over 17 cases, the energy of an atom's whole removal from one flat face in r²SCAN+rVV10 put 28 of 38 like pairs (74%) in the measured order, where the mark was 75% and chance gives 50%. Those cases rest on seven slabs, and no other ligand or sort of surface was tested. With two or more ligands on the atom, one search alone can miss a far lower form. "], "members": [{"member": "1", "note": "[surface] + NH₃ → [Ga with 1 NH₂] + HF. The whole face can rebuild to a lower form.", "r²SCAN+rVV10": -0.44, "HSE06-D3(BJ)": -0.59, "rev-vdW-DF2": -0.53, "RPBE": -0.39, "ωB97M-V": -0.49}, {"member": "2", "note": "[Ga with 1 NH₂] + NH₃ → [Ga with 2 NH₂] + HF. The whole face can rebuild to a lower form.", "r²SCAN+rVV10": -0.06, "HSE06-D3(BJ)": -0.19, "rev-vdW-DF2": -0.14, "RPBE": 0.02, "ωB97M-V": -0.1}, {"member": "3", "note": "[Ga with 2 NH₂] + NH₃ → [Ga with 3 NH₂] + HF. By a learned potential, the surface with 3 NH₂ on its Ga atom and 3 F fewer is metastable by about 0.5 eV. The whole face can rebuild to a lower form.", "r²SCAN+rVV10": 0.56, "HSE06-D3(BJ)": 0.43, "rev-vdW-DF2": 0.48, "RPBE": 0.75, "ωB97M-V": 0.51}], "agreement": {"margin": 0.03, "all methods but RPBE": {"on_each_member's_sign": {"agree": 3, "disagree": 0}, "on_each_pair's_order": {"agree": 3, "disagree": 0}}, "all methods": {"on_each_member's_sign": {"agree": 2, "disagree": 0, "too_close_to_tell": 1}, "on_each_pair's_order": {"agree": 3, "disagree": 0}}, "HSE06-D3(BJ) against r²SCAN+rVV10": {"on_each_member's_sign": {"agree": 3, "disagree": 0}, "on_each_pair's_order": {"agree": 3, "disagree": 0}, "mean_difference": -0.137, "mean_absolute_difference_as_percent_of_the_mean_size": 38.7, "mean_absolute_difference_in_changes_between_members_as_percent_of_their_mean_size": 2.0}, "rev-vdW-DF2 against r²SCAN+rVV10": {"on_each_member's_sign": {"agree": 3, "disagree": 0}, "on_each_pair's_order": {"agree": 3, "disagree": 0}, "mean_difference": -0.0833, "mean_absolute_difference_as_percent_of_the_mean_size": 23.6, "mean_absolute_difference_in_changes_between_members_as_percent_of_their_mean_size": 1.0}, "ωB97M-V against r²SCAN+rVV10": {"on_each_member's_sign": {"agree": 3, "disagree": 0}, "on_each_pair's_order": {"agree": 3, "disagree": 0}, "mean_difference": -0.0467, "mean_absolute_difference_as_percent_of_the_mean_size": 13.2, "mean_absolute_difference_in_changes_between_members_as_percent_of_their_mean_size": 1.0}, "RPBE against r²SCAN+rVV10": {"on_each_member's_sign": {"agree": 2, "disagree": 0, "too_close_to_tell": 1}, "on_each_pair's_order": {"agree": 3, "disagree": 0}, "mean_difference": 0.107, "mean_absolute_difference_as_percent_of_the_mean_size": 30.2, "mean_absolute_difference_in_changes_between_members_as_percent_of_their_mean_size": 14.0}}}, {"quantity": "the energy for the atom to leave with its ligands, in eV", "methods_and_checks": ["A model of a step in thermal atomic layer etching. Materials and reagents are varied systematically, so this pair needn't be a known or workable etch. Each value is the energy of its equation's right side less the left, so a large positive one is a very unfavourable step. What isn't in square brackets is a gas. Each gas is the one written molecule, though some would condense or form dimers, as those of Al and Ga do strongly. Plane-wave PAW DFT, with no zero-point terms. Learned potentials proposed the structures, r²SCAN+rVV10 converged them, and any other method is a single point on those. RPBE has no dispersion term, so can put a state that dispersion binds, as it does a large adsorbed molecule, far too high. This sort missed our check against the temperatures at which chlorosilanes and TiCl₄ begin to etch fluoride powders, which tests only an order. Over 17 cases, the energy of an atom's whole removal from one flat face in r²SCAN+rVV10 put 28 of 38 like pairs (74%) in the measured order, where the mark was 75% and chance gives 50%. Those cases rest on seven slabs, and no other ligand or sort of surface was tested. With two or more ligands on the atom, one search alone can miss a far lower form. "], "members": [{"member": "1", "note": "[Ga with 1 NH₂] → [vacancy] + GaF₂(NH₂). In r²SCAN+rVV10 the vacancy can heal by 1.2 eV. The whole face can rebuild to a lower form.", "r²SCAN+rVV10": 5.67, "HSE06-D3(BJ)": 5.14, "rev-vdW-DF2": 4.73, "RPBE": 2.88, "ωB97M-V": 5.61}, {"member": "2", "note": "[Ga with 2 NH₂] → [vacancy] + GaF(NH₂)₂. In r²SCAN+rVV10 the vacancy can heal by 1.2 eV. The whole face can rebuild to a lower form.", "r²SCAN+rVV10": 6.22, "HSE06-D3(BJ)": 5.75, "rev-vdW-DF2": 5.33, "RPBE": 3.38, "ωB97M-V": 6.15}, {"member": "3", "note": "[Ga with 3 NH₂] → [vacancy] + Ga(NH₂)₃. By a learned potential, the surface with 3 NH₂ on its Ga atom and 3 F fewer is metastable by about 0.5 eV. In r²SCAN+rVV10 the vacancy can heal by 1.2 eV. The whole face can rebuild to a lower form.", "r²SCAN+rVV10": 6.35, "HSE06-D3(BJ)": 5.94, "rev-vdW-DF2": 5.51, "RPBE": 3.33, "ωB97M-V": 6.29}], "agreement": {"margin": 0.03, "all methods but RPBE": {"on_each_member's_sign": {"agree": 3, "disagree": 0}, "on_each_pair's_order": {"agree": 3, "disagree": 0}}, "all methods": {"on_each_member's_sign": {"agree": 3, "disagree": 0}, "on_each_pair's_order": {"agree": 2, "disagree": 1}}, "HSE06-D3(BJ) against r²SCAN+rVV10": {"on_each_member's_sign": {"agree": 3, "disagree": 0}, "on_each_pair's_order": {"agree": 3, "disagree": 0}, "mean_difference": -0.47, "mean_absolute_difference_as_percent_of_the_mean_size": 7.7, "mean_absolute_difference_in_changes_between_members_as_percent_of_their_mean_size": 17.6}, "rev-vdW-DF2 against r²SCAN+rVV10": {"on_each_member's_sign": {"agree": 3, "disagree": 0}, "on_each_pair's_order": {"agree": 3, "disagree": 0}, "mean_difference": -0.89, "mean_absolute_difference_as_percent_of_the_mean_size": 14.6, "mean_absolute_difference_in_changes_between_members_as_percent_of_their_mean_size": 14.7}, "ωB97M-V against r²SCAN+rVV10": {"on_each_member's_sign": {"agree": 3, "disagree": 0}, "on_each_pair's_order": {"agree": 3, "disagree": 0}, "mean_difference": -0.0633, "mean_absolute_difference_as_percent_of_the_mean_size": 1.0, "mean_absolute_difference_in_changes_between_members_as_percent_of_their_mean_size": 1.5}, "RPBE against r²SCAN+rVV10": {"on_each_member's_sign": {"agree": 3, "disagree": 0}, "on_each_pair's_order": {"agree": 2, "disagree": 1}, "mean_difference": -2.88, "mean_absolute_difference_as_percent_of_the_mean_size": 47.4, "mean_absolute_difference_in_changes_between_members_as_percent_of_their_mean_size": 33.8}}}, {"quantity": "the energy of the whole removal from this site, in eV", "methods_and_checks": ["A model of a step in thermal atomic layer etching. Materials and reagents are varied systematically, so this pair needn't be a known or workable etch. Each value is the energy of its equation's right side less the left, so a large positive one is a very unfavourable step. What isn't in square brackets is a gas. Each gas is the one written molecule, though some would condense or form dimers, as those of Al and Ga do strongly. Plane-wave PAW DFT, with no zero-point terms. Learned potentials proposed the structures, r²SCAN+rVV10 converged them, and any other method is a single point on those. RPBE has no dispersion term, so can put a state that dispersion binds, as it does a large adsorbed molecule, far too high. This sort missed our check against the temperatures at which chlorosilanes and TiCl₄ begin to etch fluoride powders, which tests only an order. Over 17 cases, the energy of an atom's whole removal from one flat face in r²SCAN+rVV10 put 28 of 38 like pairs (74%) in the measured order, where the mark was 75% and chance gives 50%. Those cases rest on seven slabs, and no other ligand or sort of surface was tested. With two or more ligands on the atom, one search alone can miss a far lower form. "], "members": [{"member": "1", "note": "[surface] + NH₃ → [vacancy] + GaF₂(NH₂) + HF. In r²SCAN+rVV10 the vacancy can heal by 1.2 eV. The whole face can rebuild to a lower form.", "r²SCAN+rVV10": 5.23, "HSE06-D3(BJ)": 4.55, "rev-vdW-DF2": 4.21, "RPBE": 2.49, "ωB97M-V": 5.12}, {"member": "2", "note": "[surface] + 2 NH₃ → [vacancy] + GaF(NH₂)₂ + 2 HF. In r²SCAN+rVV10 the vacancy can heal by 1.2 eV. The whole face can rebuild to a lower form.", "r²SCAN+rVV10": 5.72, "HSE06-D3(BJ)": 4.98, "rev-vdW-DF2": 4.66, "RPBE": 3.01, "ωB97M-V": 5.56}, {"member": "3", "note": "[surface] + 3 NH₃ → [vacancy] + Ga(NH₂)₃ + 3 HF. In r²SCAN+rVV10 the vacancy can heal by 1.2 eV. The whole face can rebuild to a lower form.", "r²SCAN+rVV10": 6.42, "HSE06-D3(BJ)": 5.6, "rev-vdW-DF2": 5.33, "RPBE": 3.71, "ωB97M-V": 6.21}], "agreement": {"margin": 0.03, "all methods but RPBE": {"on_each_member's_sign": {"agree": 3, "disagree": 0}, "on_each_pair's_order": {"agree": 3, "disagree": 0}}, "all methods": {"on_each_member's_sign": {"agree": 3, "disagree": 0}, "on_each_pair's_order": {"agree": 3, "disagree": 0}}, "HSE06-D3(BJ) against r²SCAN+rVV10": {"on_each_member's_sign": {"agree": 3, "disagree": 0}, "on_each_pair's_order": {"agree": 3, "disagree": 0}, "mean_difference": -0.747, "mean_absolute_difference_as_percent_of_the_mean_size": 12.9, "mean_absolute_difference_in_changes_between_members_as_percent_of_their_mean_size": 11.8}, "rev-vdW-DF2 against r²SCAN+rVV10": {"on_each_member's_sign": {"agree": 3, "disagree": 0}, "on_each_pair's_order": {"agree": 3, "disagree": 0}, "mean_difference": -1.06, "mean_absolute_difference_as_percent_of_the_mean_size": 18.2, "mean_absolute_difference_in_changes_between_members_as_percent_of_their_mean_size": 5.9}, "ωB97M-V against r²SCAN+rVV10": {"on_each_member's_sign": {"agree": 3, "disagree": 0}, "on_each_pair's_order": {"agree": 3, "disagree": 0}, "mean_difference": -0.16, "mean_absolute_difference_as_percent_of_the_mean_size": 2.8, "mean_absolute_difference_in_changes_between_members_as_percent_of_their_mean_size": 8.4}, "RPBE against r²SCAN+rVV10": {"on_each_member's_sign": {"agree": 3, "disagree": 0}, "on_each_pair's_order": {"agree": 3, "disagree": 0}, "mean_difference": -2.72, "mean_absolute_difference_as_percent_of_the_mean_size": 47.0, "mean_absolute_difference_in_changes_between_members_as_percent_of_their_mean_size": 2.5}}}]}